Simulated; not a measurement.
{"formula": "Mg2Cr3TiS8", "space_group": "R-3m", "property": "electric field gradients and quadrupole couplings", "method": {"name": "r²SCAN", "program": "dft", "known_error": "In our tests on 74 crystals, none a known magnet or with a U, 83 quadrupole couplings lay typically 10% from the measured ones, but small ones can be far off, and in four salts with nearly degenerate d orbitals Fe's Mössbauer splittings were mostly 1.6 to 3 times too large."}, "notes": ["The gradients are for atoms at rest. Vzz is the tensor's principal value of largest size. A coupling is the size of eQVzz/h, for the isotope's tabulated quadrupole moment Q (Stone, IAEA, INDC(NDS)-0833, 2021). A site's number counts its element's sites in the structure's order.", "The gradients are those of the magnetic state, whose order, uneven filling of the orbitals or slight distortion can give a site a gradient or an asymmetry that the structure's symmetry forbids. Where it makes a site's atoms differ, the largest is given. An NQR line leaves out the hyperfine field of that order, which would split it.", "The remaining notes are on the crystal's structure and ground state.", "r²SCAN can choose the wrong magnetic order, or give one to a crystal that really has none."], "caution": "The crystal's structure or ground state is in some doubt; see the notes after the results.", "values": {"sites": {"Mg": {"Vzz_1e21_V_per_m2": -0.027, "asymmetry": 0.0, "isotope": "25Mg", "quadrupole_coupling_size_MHz": 0.132, "highest_NQR_line_MHz": 0.04}, "Cr": {"Vzz_1e21_V_per_m2": -0.78, "asymmetry": 0.47, "isotope": "53Cr", "quadrupole_coupling_size_MHz": 2.84, "highest_NQR_line_MHz": 1.47}, "Ti": {"Vzz_1e21_V_per_m2": -7.72, "asymmetry": 0.0, "Vzz_axis": "along c", "isotope": "49Ti", "quadrupole_coupling_size_MHz": 46.1, "highest_NQR_line_MHz": 9.87}, "S1": {"Vzz_1e21_V_per_m2": -0.73, "asymmetry": 0.0, "isotope": "33S", "quadrupole_coupling_size_MHz": 1.23, "highest_NQR_line_MHz": 0.616}, "S2": {"Vzz_1e21_V_per_m2": -3.27, "asymmetry": 0.49, "isotope": "33S", "quadrupole_coupling_size_MHz": 5.48, "highest_NQR_line_MHz": 2.85}}}, "structure": {"cell": {"a": 7.256, "c": 17.653}, "sites": [["Mg", "6c", 0, 0, 0.3759], ["Cr", "9d", 0.5, 0, 0.5], ["Ti", "3a", 0, 0, 0], ["S", "6c", 0, 0, 0.2376], ["S", "18h", 0.1523, 0.8477, 0.0893]], "relaxed_in": "r²SCAN", "starting_structure": "a calculated one from the Materials Project"}, "ground_state": {"method": "r²SCAN", "program": "dft", "energy_above_hull_meV_per_atom": 27, "magnetic_order": "ferromagnetic"}, "notes_on_the_results": {"notes": ["The remaining notes are on the crystal's structure and ground state.", "Without a U, the gap in r²SCAN of a compound with moments on an open d shell can be several times too narrow."]}, "run_times": {"this_property": ["r²SCAN single point with electric field gradients (14 atoms, 196 k-points, spin-polarised): 17 s on 16 vCPUs (AMD EPYC)."]}}